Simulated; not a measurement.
{"formula": "LiHSO4", "space_group": "P2_1/c", "property": "surface energy and band edges", "of": {"face": "(1 0 0)", "termination": "H, with O at 0.26 Å and S at 1.81 Å beneath it as cut"}, "method": {"name": "r²SCAN+rVV10 on a slab, with HSE06 for the band edges that are marked so", "program": "dft", "known_error": "In our tests on ten faces, ionisation energies were on average 0.4 eV off in HSE06 and 0.8 in r²SCAN, and up to 1.1 and 1.7 too low (MgO), and seven faces' affinities 0.3 and 0.4 eV off on average, and up to 0.9 and 1.2; the surface energy is untested."}, "notes": ["The band edges are the crystal's own, and leave out the face's states in the gap.", "Layers, chains or molecules can stay where the learned potential left them, with forces under the limit, so the outer atoms' moves are unsure.", "The cut isn't flat, but goes round some atoms.", "The cut breaks only hydrogen bonds, 6.5 H···O (1.60 Å) per nm², for the two new faces together.", "The slab is bare and stoichiometric. A learned potential (PET-OMat) chose its cut and starting positions, from which r²SCAN+rVV10 relaxed it, with its middle held. A reconstruction may have been missed.", "The remaining notes are on the crystal's structure and ground state.", "The gap in r²SCAN+rVV10 is typically 20 to 30% too narrow, by our tests."], "caution": "Some of these results are doubtful; see the notes after them.", "structure": {"cell": {"a": 4.928, "b": 7.199, "c": 8.564, "beta": 92.77}, "sites": [["Li", "4e", 0.0128, 0.1978, 0.0047], ["H", "4e", 0.3426, 0.6165, 0.2684], ["S", "4e", 0.2901, 0.5164, 0.7887], ["O", "4e", 0.1793, 0.5083, 0.6265], ["O", "4e", 0.1937, 0.1336, 0.3825], ["O", "4e", 0.2506, 0.7001, 0.8582], ["O", "4e", 0.3955, 0.0024, 0.7165]], "relaxed_in": "r²SCAN+rVV10", "starting_structure": "a calculated one from the Materials Project", "slab": {"atoms": 140, "thickness_A": 24.6, "surface_cell": {"a": 7.2, "b": 8.56, "gamma": 90.0}}}, "values": {"surface_energy_J_per_m2": 0.3, "cleavage_energy_meV_per_A2": 38.0, "ionisation_energy_eV": 7.4, "electron_affinity_eV": 0.49, "ionisation_energy_hse06_eV": 8.3, "electron_affinity_hse06_eV": 0.05, "gap_at_face_eV": 6.51, "empty_surface_states_below_conduction_bottom_eV": 0.4, "tensile_surface_stress_averaged_over_directions_N_per_m": 0.2, "outer_atoms_move_out_from_slab_middle_A": {"H": -0.01}}, "ground_state": {"method": "r²SCAN+rVV10", "program": "dft", "energy_above_hull_meV_per_atom": 0, "magnetic_order": "none"}, "notes_on_the_results": {"notes": ["The lowest of the face's empty states lies only 0.89 eV under the vacuum level, and so may reach well outside the face.", "The gap is wider than any in our tests, so the band edges may be off by more than in those."]}, "run_times": {"this_property": ["The learned potential PET-OMat, first guess at the structure, which DFT may not use (28 atoms): 18 s on 4 vCPUs (AMD EPYC).", "The learned potential PET-OMat, screening and relaxations of candidate slabs, 4 runs (at most 128 atoms): from 3.5 min (1 face) to 13 min (13 faces) on 16 vCPUs, summing to 24 min.", "r²SCAN+rVV10 relaxation in a fixed cell, 8 runs (cell with vacuum): from 23 s (84 atoms, 6 k-points, 8 steps) to 47 s (84 atoms, 8 k-points, 8 steps) on 16 vCPUs, summing to 4.6 min.", "r²SCAN+rVV10 single point, 15 runs: from 5 s (28 atoms, 45 k-points) to 1.9 min (84 atoms, 15 k-points, cell with vacuum) on 16 vCPUs, summing to 6.7 min.", "r²SCAN+rVV10 single point with band energies, 4 runs (cell with vacuum): from 60 s to 2.3 min (both of those: 84 atoms, 15 k-points, bands at 29 k-points) on 16 vCPUs, summing to 6.6 min.", "r²SCAN+rVV10 single point with band energies, 2 runs (28 atoms, bands at 1 k-point): 6 s (24 k-points) and 7 s (30 k-points) on 4 vCPUs (AMD EPYC).", "HSE06 single point with band energies (28 atoms, 24 k-points, bands at 2 k-points): 25 s on 16 vCPUs (Intel Xeon).", "HSE06 single point, 4 runs (cell with vacuum): from 64 s (56 atoms, 6 k-points) to 1.9 min (84 atoms, 4 k-points) on 16 vCPUs, summing to 5.5 min.", "Together these used 13 vCPU-hours.", "These runs were for 4 cuts of its faces together."]}}